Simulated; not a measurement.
{"series": "CH3CH2CH2* → CH3CHCH2* + H*, on the clean faces of conductors", "what_changes": "the face", "about": "These values are gathered from the members' own records, and the series may have further members that aren't given here. A pair of members is compared in the methods that have both. The methods disagree on it if two put it in opposite orders, each by more than any stated margin, and it's otherwise too close to tell if one is within that margin. Signs are counted likewise. A percentage is null where the mean size is within the margin. Agreement between methods doesn't show that they're right.", "quantities": [{"quantity": "the reaction's energy, in eV", "methods_and_checks": ["Plane-wave PAW DFT. rev-vdW-DF2 made the structures and vibrations, from starts that learned potentials proposed, and r²SCAN+rVV10, optB88-vdW and RPBE are single points on those structures. optB88-vdW is close kin to rev-vdW-DF2, so their agreement shows little, and RPBE has no dispersion, so it binds large fragments too weakly. A star marks what is adsorbed. Each fragment is alone in its cell on a clean face, where a film that grows is crowded and rough. Energies are electronic, with no zero-point energy unless they say so. Against 9 binding energies of H, O and small molecules on Ru, Rh and Ir, derived from measurements, the mean absolute error was 0.33 eV (29% of the mean size) in rev-vdW-DF2, 0.49 (43%) in r²SCAN+rVV10, 0.33 (29%) in optB88-vdW and 0.29 (25%) in RPBE. In rev-vdW-DF2, all of them were too strong. RPBE's error is mostly that of NH₃ and two alkanes, which it binds too weakly or not at all. In rev-vdW-DF2, 7 differences between them of over 0.2 eV (0.61 on average) were 25% off, and 100% had the right sign. So rev-vdW-DF2 missed our pass mark (0.2 eV and 25%, with differences under 50% off and 85% right in sign). Trends between faces are barely tested. No measured case had a halogen, a precursor or a large ligand, or was on Mo or a compound."], "members": [{"member": "Al₃Sc(111)", "rev-vdW-DF2": 0.06, "r²SCAN+rVV10": 0.03, "optB88-vdW": 0.05, "RPBE": 0.3}, {"member": "Al₃Ta(110)", "rev-vdW-DF2": 0.79, "r²SCAN+rVV10": 0.9, "optB88-vdW": 0.77, "RPBE": 0.89}, {"member": "Al₃Ti(110)", "rev-vdW-DF2": 0.52, "r²SCAN+rVV10": 0.54, "optB88-vdW": 0.55, "RPBE": 0.9}, {"member": "C49-TiSi₂(021)", "rev-vdW-DF2": 0.35, "r²SCAN+rVV10": 0.28, "optB88-vdW": 0.39, "RPBE": 0.56}, {"member": "C54-TiSi₂(111)", "rev-vdW-DF2": 0.39, "r²SCAN+rVV10": 0.43, "optB88-vdW": 0.4, "RPBE": 0.69}, {"member": "C54-TiSi₂(131)", "rev-vdW-DF2": 0.19, "r²SCAN+rVV10": 0.25, "optB88-vdW": 0.22, "RPBE": 0.3}, {"member": "Co(0001)", "rev-vdW-DF2": -0.35, "r²SCAN+rVV10": -0.37, "optB88-vdW": -0.33, "RPBE": -0.23}, {"member": "CoAl(110)", "rev-vdW-DF2": -0.77, "r²SCAN+rVV10": -0.88, "optB88-vdW": -0.67, "RPBE": -0.52}, {"member": "CoSi(100)", "rev-vdW-DF2": 0.1, "r²SCAN+rVV10": 0.2, "optB88-vdW": 0.14, "RPBE": 0.13}, {"member": "CoSi₂(110)", "rev-vdW-DF2": -0.08, "r²SCAN+rVV10": -0.18, "optB88-vdW": -0.08, "RPBE": 0.0}, {"member": "CoSi₂(111)", "rev-vdW-DF2": 0.52, "r²SCAN+rVV10": 0.32, "optB88-vdW": 0.69, "RPBE": 0.82}, {"member": "CsCl-type RuSi(110)", "rev-vdW-DF2": -0.06, "r²SCAN+rVV10": -0.05, "optB88-vdW": 0.0, "RPBE": 0.07}, {"member": "Cu(111)", "rev-vdW-DF2": 0.02, "r²SCAN+rVV10": -0.05, "optB88-vdW": 0.02, "RPBE": 0.19}, {"member": "D0₂₃-ZrAl₃(110)", "rev-vdW-DF2": 0.1, "r²SCAN+rVV10": 0.14, "optB88-vdW": 0.09, "RPBE": 0.21}, {"member": "HfN(100)", "rev-vdW-DF2": 0.34, "r²SCAN+rVV10": 0.06, "optB88-vdW": 0.21, "RPBE": 0.37}, {"member": "Ir(100)", "rev-vdW-DF2": -0.66, "r²SCAN+rVV10": -0.77, "optB88-vdW": -0.59, "RPBE": -0.39}, {"member": "Ir(111)", "rev-vdW-DF2": -0.36, "r²SCAN+rVV10": -0.43, "optB88-vdW": -0.31, "RPBE": -0.2}, {"member": "Ir(211)", "rev-vdW-DF2": -0.74, "r²SCAN+rVV10": -0.8, "optB88-vdW": -0.71, "RPBE": -0.59}, {"member": "IrAl(110)", "rev-vdW-DF2": -0.6, "r²SCAN+rVV10": -0.74, "optB88-vdW": -0.5, "RPBE": -0.49}, {"member": "IrSi(011)", "rev-vdW-DF2": 0.4, "r²SCAN+rVV10": 0.24, "optB88-vdW": 0.54, "RPBE": 0.73}, {"member": "MnP-type RhSi(011)", "rev-vdW-DF2": 0.61, "r²SCAN+rVV10": 0.64, "optB88-vdW": 0.56, "RPBE": 0.66}, {"member": "Mo(110)", "rev-vdW-DF2": -0.5, "r²SCAN+rVV10": -0.56, "optB88-vdW": -0.46, "RPBE": -0.36}, {"member": "Mo(111)", "rev-vdW-DF2": -0.4, "r²SCAN+rVV10": -0.45, "optB88-vdW": -0.36, "RPBE": -0.18}, {"member": "Mo(321)", "rev-vdW-DF2": -0.41, "r²SCAN+rVV10": -0.48, "optB88-vdW": -0.34, "RPBE": -0.24}, {"member": "Mo₃Si(110)", "rev-vdW-DF2": 0.72, "r²SCAN+rVV10": 0.78, "optB88-vdW": 0.83}, {"member": "Mo₅Si₃(110)", "rev-vdW-DF2": -0.38, "r²SCAN+rVV10": -0.44, "optB88-vdW": -0.37, "RPBE": -0.41}, {"member": "NbSi₂(10-12)", "rev-vdW-DF2": 0.23, "r²SCAN+rVV10": 0.19, "optB88-vdW": 0.26, "RPBE": 0.48}, {"member": "Ni(111)", "rev-vdW-DF2": -0.42, "r²SCAN+rVV10": -0.42, "optB88-vdW": -0.4, "RPBE": -0.27}, {"member": "NiAl(100)", "rev-vdW-DF2": -0.37, "r²SCAN+rVV10": -0.35, "optB88-vdW": -0.43, "RPBE": -0.16}, {"member": "NiAl(110)", "rev-vdW-DF2": 0.05, "r²SCAN+rVV10": -0.04, "optB88-vdW": 0.13, "RPBE": 0.22}, {"member": "NiSi(010)", "rev-vdW-DF2": -0.44, "r²SCAN+rVV10": -0.62, "optB88-vdW": -0.41, "RPBE": -0.28}, {"member": "NiSi(111)", "rev-vdW-DF2": -0.2, "r²SCAN+rVV10": -0.31, "optB88-vdW": -0.19, "RPBE": 0.04}, {"member": "NiSi₂(111)", "rev-vdW-DF2": 0.52, "r²SCAN+rVV10": 0.5, "optB88-vdW": 0.5, "RPBE": 0.72}, {"member": "Ni₂Al₃(10-11)", "rev-vdW-DF2": -0.19, "r²SCAN+rVV10": -0.17, "optB88-vdW": -0.25, "RPBE": -0.07}, {"member": "Pt(111)", "rev-vdW-DF2": -0.37, "r²SCAN+rVV10": -0.51, "optB88-vdW": -0.26, "RPBE": -0.13}, {"member": "PtSi(011)", "rev-vdW-DF2": -0.15, "r²SCAN+rVV10": -0.32, "optB88-vdW": -0.12, "RPBE": -0.08}, {"member": "Rh(100)", "rev-vdW-DF2": -0.49, "r²SCAN+rVV10": -0.56, "optB88-vdW": -0.46, "RPBE": -0.25}, {"member": "Rh(111)", "rev-vdW-DF2": -0.46, "r²SCAN+rVV10": -0.51, "optB88-vdW": -0.44, "RPBE": -0.39}, {"member": "Rh(211)", "rev-vdW-DF2": -0.52, "r²SCAN+rVV10": -0.6, "optB88-vdW": -0.47, "RPBE": -0.38}, {"member": "RhAl(110)", "rev-vdW-DF2": -0.43, "r²SCAN+rVV10": -0.52, "optB88-vdW": -0.34, "RPBE": -0.31}, {"member": "Ru(0001)", "rev-vdW-DF2": -0.52, "r²SCAN+rVV10": -0.6, "optB88-vdW": -0.46, "RPBE": -0.39}, {"member": "Ru(10-11)", "rev-vdW-DF2": -0.5, "r²SCAN+rVV10": -0.56, "optB88-vdW": -0.46, "RPBE": -0.36}, {"member": "Ru(10-15)", "rev-vdW-DF2": -0.57, "r²SCAN+rVV10": -0.64, "optB88-vdW": -0.57, "RPBE": -0.49}, {"member": "RuAl(100)", "rev-vdW-DF2": 0.46, "r²SCAN+rVV10": 0.73, "optB88-vdW": 0.37, "RPBE": 0.6}, {"member": "RuAl(110)", "rev-vdW-DF2": -0.48, "r²SCAN+rVV10": -0.51, "optB88-vdW": -0.47, "RPBE": -0.41}, {"member": "ScSi(010)", "rev-vdW-DF2": 0.46, "r²SCAN+rVV10": 0.48, "optB88-vdW": 0.39, "RPBE": 0.6}, {"member": "TaSi₂(10-12)", "rev-vdW-DF2": 0.28, "r²SCAN+rVV10": 0.23, "optB88-vdW": 0.31, "RPBE": 0.54}, {"member": "TiN(100)", "rev-vdW-DF2": 0.72, "r²SCAN+rVV10": 0.78, "optB88-vdW": 0.68, "RPBE": 0.83}, {"member": "Ti₅Si₃(0001)", "note": "CH3CH2CH2* has no spin in r²SCAN+rVV10, which would make the slab a stronger magnet. Its energy includes rev-vdW-DF2's change with spin less the clean slab's, of -0.04 eV. CH3CH2CH2* had the program's warning on its electronic state: unconfirmed state. CH3CHCH2* has no spin in r²SCAN+rVV10, which would make the slab a stronger magnet. Its energy includes rev-vdW-DF2's change with spin less the clean slab's, of -0.03 eV. CH3CHCH2* had the program's warning on its electronic state: unconfirmed state. H* has no spin in r²SCAN+rVV10, which would make the slab a stronger magnet. Its energy includes rev-vdW-DF2's change with spin less the clean slab's, of -0.03 eV. H* had the program's warning on its electronic state: changed order, unconfirmed state.", "rev-vdW-DF2": -0.68, "r²SCAN+rVV10": -0.73, "optB88-vdW": -0.68, "RPBE": -0.56}, {"member": "W(110)", "rev-vdW-DF2": -0.6, "r²SCAN+rVV10": -0.73, "optB88-vdW": -0.54, "RPBE": -0.5}, {"member": "hexagonal MoSi₂(10-11)", "rev-vdW-DF2": -0.17, "r²SCAN+rVV10": -0.28, "optB88-vdW": -0.13, "RPBE": -0.05}, {"member": "tetragonal MoSi₂(110)", "rev-vdW-DF2": -0.05, "r²SCAN+rVV10": -0.1, "optB88-vdW": 0.09, "RPBE": 0.3}, {"member": "tetragonal MoSi₂(112)", "rev-vdW-DF2": 0.26, "r²SCAN+rVV10": 0.2, "optB88-vdW": 0.27, "RPBE": 0.4}, {"member": "tetragonal WSi₂(112)", "rev-vdW-DF2": 0.19, "r²SCAN+rVV10": 0.12, "optB88-vdW": 0.22, "RPBE": 0.34}, {"member": "β-Mo₂N(001)", "rev-vdW-DF2": -0.45, "r²SCAN+rVV10": -0.39, "optB88-vdW": -0.25, "RPBE": 0.21}, {"member": "γ-TiAl(110)", "rev-vdW-DF2": 0.02, "r²SCAN+rVV10": 0.0, "optB88-vdW": 0.05, "RPBE": 0.22}, {"member": "δ-Ni₂Si(100)", "rev-vdW-DF2": -0.27, "r²SCAN+rVV10": -0.26, "optB88-vdW": -0.23, "RPBE": -0.18}, {"member": "ε-TaN(10-11)", "rev-vdW-DF2": -0.85, "r²SCAN+rVV10": -0.94, "optB88-vdW": -0.82, "RPBE": -0.52}, {"member": "η₂-CuAl(001)", "rev-vdW-DF2": 0.17, "r²SCAN+rVV10": 0.32, "optB88-vdW": 0.07, "RPBE": 0.37}, {"member": "θ-CuAl₂(001)", "rev-vdW-DF2": 0.22, "r²SCAN+rVV10": 0.11, "optB88-vdW": 0.17, "RPBE": 0.42}, {"member": "θ-CuAl₂(101)", "rev-vdW-DF2": 0.67, "r²SCAN+rVV10": 0.69, "optB88-vdW": 0.66, "RPBE": 0.89}]}, {"quantity": "the barrier, as the rise from the reactants to the highest of them, the top and the products, in eV", "methods_and_checks": ["Plane-wave PAW DFT. rev-vdW-DF2 made the structures and vibrations, from starts that learned potentials proposed, and r²SCAN+rVV10, optB88-vdW and RPBE are single points on those structures. optB88-vdW is close kin to rev-vdW-DF2, so their agreement shows little, and RPBE has no dispersion, so it binds large fragments too weakly. A star marks what is adsorbed. Each fragment is alone in its cell on a clean face, where a film that grows is crowded and rough. Energies are electronic, with no zero-point energy unless they say so. Against 15 barriers of small molecules on Ru, Rh, Ir and NiAl, derived from measurements (three are those of functionals that match molecular beams, one of them RPBE), the mean absolute error was 0.41 eV (46% of the mean size) in rev-vdW-DF2, 0.50 (55%) in r²SCAN+rVV10, 0.35 (39%) in optB88-vdW and 0.16 (18%) in RPBE. On average rev-vdW-DF2 put the 7 from the gas 0.56 eV (77%) too low, the 5 splittings on the surface 0.29 eV (31%) too low and the 3 recombinations 0.28 eV (22%) too high. In rev-vdW-DF2, 29 differences between them of over 0.2 eV (0.87 on average) were 58% off, and 86% had the right sign. So rev-vdW-DF2 missed our pass mark (0.2 eV and 25%, with differences under 50% off and 85% right in sign). RPBE met it. Trends between faces are barely tested. No measured case had a halogen, a precursor or a large ligand, or was on Mo or a silicide."], "members": [{"member": "Al₃Sc(111)", "rev-vdW-DF2": 0.75, "r²SCAN+rVV10": 0.85, "optB88-vdW": 0.74, "RPBE": 0.8}, {"member": "Al₃Ta(110)", "rev-vdW-DF2": 1.08, "r²SCAN+rVV10": 1.15, "optB88-vdW": 1.08, "RPBE": 1.12}, {"member": "Al₃Ti(110)", "rev-vdW-DF2": 1.1, "r²SCAN+rVV10": 1.15, "optB88-vdW": 1.18, "RPBE": 1.32}, {"member": "C49-TiSi₂(021)", "rev-vdW-DF2": 1.5, "r²SCAN+rVV10": 1.62, "optB88-vdW": 1.54, "RPBE": 1.77}, {"member": "C54-TiSi₂(111)", "rev-vdW-DF2": 1.31, "r²SCAN+rVV10": 1.45, "optB88-vdW": 1.32, "RPBE": 1.35}, {"member": "C54-TiSi₂(131)", "rev-vdW-DF2": 0.64, "r²SCAN+rVV10": 0.78, "optB88-vdW": 0.65, "RPBE": 0.68}, {"member": "Co(0001)", "rev-vdW-DF2": 0.15, "r²SCAN+rVV10": 0.14, "optB88-vdW": 0.2, "RPBE": 0.25}, {"member": "CoAl(110)", "rev-vdW-DF2": 0.1, "r²SCAN+rVV10": 0.06, "optB88-vdW": 0.21, "RPBE": 0.33}, {"member": "CoSi(100)", "rev-vdW-DF2": 0.69, "r²SCAN+rVV10": 0.78, "optB88-vdW": 0.77, "RPBE": 0.75}, {"member": "CoSi₂(110)", "rev-vdW-DF2": 0.69, "r²SCAN+rVV10": 0.58, "optB88-vdW": 0.84, "RPBE": 0.78}, {"member": "CoSi₂(111)", "rev-vdW-DF2": 1.14, "r²SCAN+rVV10": 1.14, "optB88-vdW": 1.22, "RPBE": 1.3}, {"member": "CsCl-type RuSi(110)", "rev-vdW-DF2": 0.73, "r²SCAN+rVV10": 0.76, "optB88-vdW": 0.82, "RPBE": 0.83}, {"member": "Cu(111)", "rev-vdW-DF2": 0.63, "r²SCAN+rVV10": 0.58, "optB88-vdW": 0.7, "RPBE": 0.86}, {"member": "D0₂₃-ZrAl₃(110)", "rev-vdW-DF2": 1.02, "r²SCAN+rVV10": 1.05, "optB88-vdW": 1.09, "RPBE": 1.18}, {"member": "HfN(100)", "rev-vdW-DF2": 0.98, "r²SCAN+rVV10": 1.09, "optB88-vdW": 0.98, "RPBE": 1.07}, {"member": "Ir(100)", "rev-vdW-DF2": 0.21, "r²SCAN+rVV10": 0.17, "optB88-vdW": 0.28, "RPBE": 0.37}, {"member": "Ir(111)", "rev-vdW-DF2": 0.37, "r²SCAN+rVV10": 0.33, "optB88-vdW": 0.46, "RPBE": 0.48}, {"member": "Ir(211)", "rev-vdW-DF2": 0.23, "r²SCAN+rVV10": 0.16, "optB88-vdW": 0.33, "RPBE": 0.32}, {"member": "IrAl(110)", "rev-vdW-DF2": 0.56, "r²SCAN+rVV10": 0.52, "optB88-vdW": 0.66, "RPBE": 0.62}, {"member": "IrSi(011)", "rev-vdW-DF2": 1.03, "r²SCAN+rVV10": 1.06, "optB88-vdW": 1.11, "RPBE": 1.16}, {"member": "MnP-type RhSi(011)", "rev-vdW-DF2": 1.2, "r²SCAN+rVV10": 1.31, "optB88-vdW": 1.27, "RPBE": 1.33}, {"member": "Mo(110)", "rev-vdW-DF2": 0.24, "r²SCAN+rVV10": 0.27, "optB88-vdW": 0.29, "RPBE": 0.34}, {"member": "Mo(111)", "rev-vdW-DF2": 0.39, "r²SCAN+rVV10": 0.44, "optB88-vdW": 0.44, "RPBE": 0.43}, {"member": "Mo(321)", "rev-vdW-DF2": 0.16, "r²SCAN+rVV10": 0.16, "optB88-vdW": 0.19, "RPBE": 0.18}, {"member": "Mo₃Si(110)", "rev-vdW-DF2": 1.08, "r²SCAN+rVV10": 1.19, "optB88-vdW": 1.18, "RPBE": 1.25}, {"member": "Mo₅Si₃(110)", "rev-vdW-DF2": 1.11, "r²SCAN+rVV10": 1.17, "optB88-vdW": 1.16, "RPBE": 1.2}, {"member": "NbSi₂(10-12)", "rev-vdW-DF2": 1.39, "r²SCAN+rVV10": 1.55, "optB88-vdW": 1.5, "RPBE": 1.71}, {"member": "Ni(111)", "rev-vdW-DF2": 0.16, "r²SCAN+rVV10": 0.19, "optB88-vdW": 0.22, "RPBE": 0.27}, {"member": "NiAl(100)", "rev-vdW-DF2": 0.91, "optB88-vdW": 0.9, "RPBE": 1.05}, {"member": "NiAl(110)", "rev-vdW-DF2": 0.67, "r²SCAN+rVV10": 0.67, "optB88-vdW": 0.73, "RPBE": 0.74}, {"member": "NiSi(010)", "rev-vdW-DF2": 1.21, "r²SCAN+rVV10": 1.27, "optB88-vdW": 1.21, "RPBE": 1.29}, {"member": "NiSi(111)", "rev-vdW-DF2": 1.42, "r²SCAN+rVV10": 1.47, "optB88-vdW": 1.44, "RPBE": 1.61}, {"member": "NiSi₂(111)", "rev-vdW-DF2": 1.54, "r²SCAN+rVV10": 1.64, "optB88-vdW": 1.54, "RPBE": 1.66}, {"member": "Ni₂Al₃(10-11)", "rev-vdW-DF2": 1.05, "r²SCAN+rVV10": 1.13, "optB88-vdW": 1.04, "RPBE": 1.15}, {"member": "Pt(111)", "rev-vdW-DF2": 0.57, "r²SCAN+rVV10": 0.51, "optB88-vdW": 0.68, "RPBE": 0.78}, {"member": "PtSi(011)", "rev-vdW-DF2": 1.28, "r²SCAN+rVV10": 1.31, "optB88-vdW": 1.31, "RPBE": 1.4}, {"member": "Rh(100)", "rev-vdW-DF2": 0.27, "r²SCAN+rVV10": 0.27, "optB88-vdW": 0.31, "RPBE": 0.42}, {"member": "Rh(111)", "rev-vdW-DF2": 0.27, "r²SCAN+rVV10": 0.24, "optB88-vdW": 0.37, "RPBE": 0.4}, {"member": "Rh(211)", "rev-vdW-DF2": 0.1, "r²SCAN+rVV10": 0.07, "optB88-vdW": 0.17, "RPBE": 0.19}, {"member": "RhAl(110)", "rev-vdW-DF2": 0.5, "r²SCAN+rVV10": 0.46, "optB88-vdW": 0.6, "RPBE": 0.56}, {"member": "Ru(0001)", "rev-vdW-DF2": 0.12, "r²SCAN+rVV10": 0.09, "optB88-vdW": 0.19, "RPBE": 0.21}, {"member": "Ru(10-11)", "rev-vdW-DF2": 0.18, "r²SCAN+rVV10": 0.18, "optB88-vdW": 0.22, "RPBE": 0.23}, {"member": "Ru(10-15)", "rev-vdW-DF2": 0.06, "r²SCAN+rVV10": 0.06, "optB88-vdW": 0.08, "RPBE": 0.13}, {"member": "RuAl(100)", "rev-vdW-DF2": 1.04, "r²SCAN+rVV10": 1.13, "optB88-vdW": 1.03, "RPBE": 1.17}, {"member": "RuAl(110)", "rev-vdW-DF2": 0.08, "r²SCAN+rVV10": 0.08, "optB88-vdW": 0.11, "RPBE": 0.11}, {"member": "ScSi(010)", "rev-vdW-DF2": 0.79, "r²SCAN+rVV10": 0.87, "optB88-vdW": 0.77, "RPBE": 0.8}, {"member": "TaSi₂(10-12)", "rev-vdW-DF2": 1.08, "r²SCAN+rVV10": 1.13, "optB88-vdW": 1.14, "RPBE": 1.19}, {"member": "TiN(100)", "rev-vdW-DF2": 1.07, "r²SCAN+rVV10": 1.2, "optB88-vdW": 1.08, "RPBE": 1.17}, {"member": "Ti₅Si₃(0001)", "note": "CH3CH2CH2* has no spin in r²SCAN+rVV10, which would make the slab a stronger magnet. Its energy includes rev-vdW-DF2's change with spin less the clean slab's, of -0.04 eV. CH3CH2CH2* had the program's warning on its electronic state: unconfirmed state. CH3CHCH2* has no spin in r²SCAN+rVV10, which would make the slab a stronger magnet. Its energy includes rev-vdW-DF2's change with spin less the clean slab's, of -0.03 eV. CH3CHCH2* had the program's warning on its electronic state: unconfirmed state. H* has no spin in r²SCAN+rVV10, which would make the slab a stronger magnet. Its energy includes rev-vdW-DF2's change with spin less the clean slab's, of -0.03 eV. H* had the program's warning on its electronic state: changed order, unconfirmed state. The top has no spin in r²SCAN+rVV10, which would make the slab a stronger magnet. Its energy includes rev-vdW-DF2's change with spin less the clean slab's, of -0.03 eV. The top had the program's warning on its electronic state: changed order, unconfirmed state.", "rev-vdW-DF2": 0.86, "r²SCAN+rVV10": 0.91, "optB88-vdW": 0.9, "RPBE": 0.95}, {"member": "W(110)", "rev-vdW-DF2": 0.24, "r²SCAN+rVV10": 0.24, "optB88-vdW": 0.29, "RPBE": 0.31}, {"member": "hexagonal MoSi₂(10-11)", "note": "The top moves an atom of the slab by 0.78 Å, so it doesn't simply lie on the face as that was cut. ", "rev-vdW-DF2": 1.26, "r²SCAN+rVV10": 1.31, "optB88-vdW": 1.33, "RPBE": 1.61}, {"member": "tetragonal MoSi₂(110)", "r²SCAN+rVV10": 1.1, "optB88-vdW": 1.02, "RPBE": 1.1}, {"member": "tetragonal MoSi₂(112)", "rev-vdW-DF2": 1.74, "r²SCAN+rVV10": 1.86, "optB88-vdW": 1.77, "RPBE": 1.89}, {"member": "tetragonal WSi₂(112)", "rev-vdW-DF2": 1.74, "r²SCAN+rVV10": 1.85, "optB88-vdW": 1.78, "RPBE": 1.9}, {"member": "β-Mo₂N(001)", "rev-vdW-DF2": 0.34, "r²SCAN+rVV10": 0.45, "optB88-vdW": 0.42, "RPBE": 0.6}, {"member": "γ-TiAl(110)", "rev-vdW-DF2": 0.9, "r²SCAN+rVV10": 0.92, "optB88-vdW": 0.95, "RPBE": 1.21}, {"member": "δ-Ni₂Si(100)", "rev-vdW-DF2": 0.15, "r²SCAN+rVV10": 0.13, "optB88-vdW": 0.25, "RPBE": 0.25}, {"member": "ε-TaN(10-11)", "rev-vdW-DF2": 0.29, "r²SCAN+rVV10": 0.33, "optB88-vdW": 0.27, "RPBE": 0.28}, {"member": "η₂-CuAl(001)", "rev-vdW-DF2": 1.13, "r²SCAN+rVV10": 1.19, "optB88-vdW": 1.1, "RPBE": 1.25}, {"member": "θ-CuAl₂(001)", "rev-vdW-DF2": 1.07, "r²SCAN+rVV10": 1.15, "optB88-vdW": 1.07, "RPBE": 1.2}, {"member": "θ-CuAl₂(101)", "rev-vdW-DF2": 1.22, "r²SCAN+rVV10": 1.32, "optB88-vdW": 1.26, "RPBE": 1.29}]}]}